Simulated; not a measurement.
{"material": "amorphous SiO₂/largely crystalline HfO₂ with an oxide layer of Tc, at 10.9×10¹⁴ cations/cm²", "family": "thinner and thicker dipole layers between amorphous silica and largely crystalline hafnia", "design": {"dopant": "Tc", "codopant": null, "share": 50, "cations": 12}, "added_cations_1e14_per_cm2": {"Tc": 10.88}, "method": "Learned potentials made this structure. NEP89 quenched the two films, and PET-MAD relaxed them, and then, with every mass set to 25 u, melted the middle of the stack at 5000 K, held it at 3200 K for 4.5 ps, cooled it to 1400 K in 9 ps and then to 100 K, and relaxed it. r²SCAN at 500 eV (PAW, Γ point, dipole correction) then relaxed it for up to 12 steps, towards 0.12 eV/Å. Atoms tagged 0 stayed where the potentials put them, and those tagged 2 moved as one body. The undoped stacks' and crystalline oxides' values were calculated beforehand in the DFT code, with the same PAW files. A threshold shift is the vacuum step of a blank, which is the same stack with a layer of HfO₂, less this stack's. In trials with Tc alone, at eight cations a cell, no chain of bonds joined the silica to the hafnia in 8 of 11 cells. The shift of such a cell is that of two separate faces with the oxide between them, and not of a bonded gate stack. The blank's layer has as many cations as this one. What HSE06 adds to the blank is taken from a blank with eight. No cell was tested for whether bonds still join the silica to the hafnia.", "check_against_measurements": "At this dose the method failed its check. With La, Al and Y, mean shifts from the blank were 0.37 V off, where predicting no shift gives 0.29, though the three came out in the measured order. From the stack with no layer, which wasn't the check's zero, they were 0.20 V off. The measured values were interpolated or scaled from other doses, and the other elements and quantities are unchecked at this one. No measured shift was compared for Tc.", "limits": "There is no silicon channel, gate metal or fixed charge, and the layer was put at the interface by hand. The potentials have no explicit long-range electrostatics. PET-MAD's energies favour large dipoles more than r²SCAN's do, so it probably exaggerates differences between layers. The slab's free faces can set its gap. The melt's height is fixed by an assumed volume for each oxide, which the added thickness mostly repeats.", "note": "This is one small glass. Its step scatters from glass to glass by 0.6 to 1.2 V, depending on the layer, so only the mean of many is a prediction. A state's shares are as the DFT code divides it among the atoms, and another division would give other shares.", "zero_of_the_shifts": "The blank only adds HfO₂ to HfO₂, which should shift nothing, yet its vacuum step lies 0.41 ± 0.05 V from that of the stack with no layer, for an unknown cause. So the zero of these shifts is unsure by about that much, and those from the blank were mostly more negative than the measured ones.", "r2SCAN": {"vacuum_step_hafnia_less_silica_eV": -0.911, "slab_gap_eV": 0.646, "highest_filled_state_shares": {"O": 0.95, "Si": 0.0, "Hf": 0.05, "Tc": 0.0}, "lowest_empty_state_shares": {"O": 0.47, "Si": 0.0, "Hf": 0.02, "Tc": 0.51}, "threshold_shift_V": -0.325, "largest_force_left_eV_per_angstrom": 0.129, "dopants": {"Tc": {"effective_coordination_number": 3.89, "oxygen_bond_angstrom": 1.721, "share_of_its_oxygens_on_Si": 0.14, "share_of_its_oxygens_on_Hf": 0.24}}, "Si_O_Si_bridges": 44, "oxygens_on_one_Si": 8, "O_O_bonds": 0}, "structure_from_the_learned_potentials": {"cell_angstrom": [10.5, 10.5, 35.0], "elements": "O Si O O Si Si O O O O O Si O Si O Si O O Si O O O O Si Si O Si O Si O Si O O O Si Si O O Si O O O Si O Si O Si Si Si O O O Si Si O O O Si O O O O O O O Si O O O O O O O O O Hf Hf O O O O O O O O Hf O O O O O O O Hf O O O O O O Hf Hf O O O O Hf O Hf Hf O O O Hf Hf O O O O Hf O O O Hf O Hf O O O Hf Hf Hf O Hf O Hf O Hf Hf Hf Hf O O Hf O Tc O O O O O O O O O O O O O O Tc O Tc O O O Tc O Tc Tc O O O Tc O O O O O O O O Tc O Tc O O O O Tc Tc O Tc O O O O O", "tags": "100000110010011000101101101111001010101110010001001100001110001000001010212211122222122112221212211112211111122111121221112122222222221111221111111111111111111111111111111111111111111111111111111111", "positions_angstrom": [[8.424, 9.148, 9.437], [5.124, 1.172, 6.045], [5.323, 3.706, 8.383], [8.865, 1.651, 5.748], [7.66, 2.62, 6.267], [10.136, 1.412, 6.718], [5.899, 4.711, 10.699], [3.759, 0.587, 10.202], [8.237, 4.099, 6.015], [4.528, 6.225, 8.389], [10.209, 9.349, 11.493], [8.641, 9.618, 7.875], [7.549, 8.554, 5.024], [4.932, 1.328, 11.064], [4.536, 2.746, 11.7], [0.167, 6.698, 8.409], [8.772, 8.165, 7.173], [3.753, 8.69, 8.85], [2.974, 10.051, 9.228], [9.89, 0.076, 7.597], [8.467, 3.898, 9.794], [4.497, 8.335, 12.054], [0.75, 8.021, 7.613], [0.888, 3.795, 11.637], [0.868, 8.412, 10.801], [2.434, 0.303, 7.909], [7.515, 8.068, 10.288], [7.977, 6.495, 10.397], [3.924, 4.235, 11.285], [3.338, 4.33, 9.766], [5.025, 7.752, 8.434], [9.002, 6.321, 5.205], [6.173, 1.641, 10.045], [10.246, 2.674, 7.747], [7.45, 4.932, 10.635], [6.013, 2.256, 8.58], [5.483, 0.276, 12.162], [3.163, 4.462, 6.986], [9.781, 2.954, 9.372], [3.953, 5.757, 11.945], [7.152, 8.692, 11.748], [3.552, 1.296, 5.665], [1.809, 5.321, 6.684], [1.943, 7.646, 11.762], [9.44, 5.14, 6.233], [1.423, 5.681, 8.237], [2.34, 0.419, 6.299], [3.386, 7.192, 12.374], [8.935, 7.883, 5.565], [7.305, 10.165, 7.151], [1.645, 9.542, 9.973], [7.95, 4.639, 12.256], [4.047, 4.688, 8.378], [1.264, 8.144, 6.064], [5.156, 1.198, 7.683], [0.493, 4.634, 5.963], [6.114, 8.031, 9.532], [5.791, 9.218, 12.471], [10.424, 2.694, 12.314], [9.471, 5.82, 7.711], [0.996, 1.225, 5.894], [10.416, 8.448, 5.16], [8.942, 6.821, 13.744], [2.024, 6.709, 5.817], [6.22, 2.295, 5.555], [6.49, 9.203, 6.102], [7.465, 2.416, 7.871], [5.609, 8.139, 6.958], [0.094, 7.248, 9.935], [2.268, 9.375, 5.777], [0.535, 3.747, 10.048], [5.518, 10.246, 5.368], [4.37, 5.004, 29.926], [4.953, 3.524, 17.388], [6.855, 10.252, 28.159], [8.33, 3.253, 29.546], [9.403, 6.852, 25.806], [5.583, 8.523, 26.312], [6.843, 9.407, 16.823], [1.605, 3.25, 28.16], [4.372, 8.502, 29.923], [6.852, 3.254, 28.163], [9.577, 3.261, 27.958], [4.373, 1.503, 29.923], [10.438, 9.86, 24.083], [5.74, 5.004, 28.453], [4.33, 10.255, 27.966], [2.622, 0.121, 24.699], [5.444, 4.541, 22.882], [1.605, 6.75, 28.162], [1.93, 1.498, 29.973], [9.625, 1.505, 29.912], [5.376, 1.283, 26.275], [0.491, 5.0, 28.445], [0.292, 8.624, 26.33], [7.184, 8.504, 29.974], [1.93, 4.997, 29.975], [5.677, 5.199, 26.291], [4.61, 6.806, 21.44], [5.439, 10.097, 24.302], [6.814, 5.215, 24.671], [0.494, 8.499, 28.443], [4.326, 6.755, 27.968], [9.594, 1.866, 24.0], [8.043, 6.807, 24.232], [6.566, 2.04, 22.272], [1.351, 5.075, 24.521], [4.275, 10.084, 16.145], [6.79, 8.499, 24.515], [0.495, 1.499, 28.442], [7.185, 1.502, 29.973], [1.662, 3.136, 23.916], [8.022, 1.424, 26.121], [9.408, 10.427, 25.829], [2.733, 1.617, 23.375], [1.93, 8.501, 29.974], [3.042, 8.356, 25.873], [6.854, 6.752, 28.164], [1.607, 10.25, 28.157], [9.388, 0.297, 22.577], [0.877, 3.838, 21.326], [2.688, 8.343, 22.955], [9.623, 5.005, 29.919], [6.53, 1.423, 24.655], [9.625, 8.501, 29.914], [8.331, 6.751, 29.547], [4.325, 3.258, 27.968], [9.578, 6.754, 27.958], [7.183, 5.002, 29.976], [3.076, 3.249, 29.552], [8.331, 10.251, 29.544], [5.742, 1.502, 28.452], [9.581, 10.253, 27.958], [3.077, 10.249, 29.549], [3.015, 5.414, 25.349], [4.238, 10.108, 25.893], [5.946, 8.856, 19.602], [4.313, 6.71, 25.917], [3.077, 6.749, 29.552], [5.743, 8.503, 28.451], [1.476, 8.723, 24.658], [0.311, 4.888, 26.205], [0.107, 1.536, 26.346], [9.207, 3.1, 25.764], [7.916, 10.356, 23.985], [2.994, 7.014, 21.818], [6.557, 8.385, 22.376], [2.891, 4.802, 15.603], [0.925, 1.27, 22.321], [7.808, 10.498, 21.114], [9.844, 4.623, 19.055], [4.639, 2.242, 23.845], [5.27, 3.53, 20.282], [2.877, 2.548, 18.878], [0.487, 6.93, 24.402], [7.157, 5.421, 18.497], [8.168, 7.689, 20.33], [2.38, 5.578, 22.587], [4.19, 6.966, 16.691], [2.412, 3.828, 12.002], [5.877, 10.095, 15.638], [9.3, 4.308, 14.693], [5.199, 3.045, 22.085], [6.353, 1.185, 15.385], [7.344, 3.281, 24.529], [4.989, 10.478, 21.504], [9.237, 5.24, 13.321], [9.236, 2.272, 21.507], [0.63, 4.809, 17.708], [9.842, 7.782, 20.523], [2.091, 5.258, 18.403], [6.038, 9.097, 14.077], [9.073, 0.634, 13.05], [3.954, 6.073, 15.292], [9.738, 1.468, 10.167], [8.28, 8.614, 25.941], [8.366, 5.06, 25.998], [0.159, 5.941, 16.556], [2.214, 7.355, 20.375], [10.227, 9.316, 21.393], [7.611, 2.793, 19.054], [0.764, 3.312, 16.968], [10.244, 0.755, 11.877], [7.788, 4.682, 21.079], [8.059, 4.371, 19.438], [3.199, 7.17, 14.009], [0.248, 5.218, 12.338], [10.493, 7.673, 18.97], [5.488, 6.874, 24.306], [6.327, 9.528, 21.08], [0.015, 2.975, 22.472], [5.178, 1.1, 18.684], [4.548, 2.659, 18.769], [10.306, 6.451, 21.456], [9.946, 4.267, 23.587], [3.548, 2.39, 21.657], [1.312, 0.616, 12.441], [5.429, 5.472, 14.756]]}, "structure_after_r2SCAN": {"cell_angstrom": [10.5, 10.5, 35.0], "elements": "O Si O O Si Si O O O O O Si O Si O Si O O Si O O O O Si Si O Si O Si O Si O O O Si Si O O Si O O O Si O Si O Si Si Si O O O Si Si O O O Si O O O O O O O Si O O O O O O O O O Hf Hf O O O O O O O O Hf O O O O O O O Hf O O O O O O Hf Hf O O O O Hf O Hf Hf O O O Hf Hf O O O O Hf O O O Hf O Hf O O O Hf Hf Hf O Hf O Hf O Hf Hf Hf Hf O O Hf O Tc O O O O O O O O O O O O O O Tc O Tc O O O Tc O Tc Tc O O O Tc O O O O O O O O Tc O Tc O O O O Tc Tc O Tc O O O O O", "tags": "100000110010011000101101101111001010101110010001001100001110001000001010212211122222122112221212211112211111122111121221112122222222221111221111111111111111111111111111111111111111111111111111111111", "positions_angstrom": [[8.429, 9.141, 9.436], [5.124, 1.172, 6.045], [5.323, 3.706, 8.383], [8.865, 1.651, 5.748], [7.66, 2.62, 6.267], [10.136, 1.412, 6.718], [5.923, 4.696, 10.71], [3.761, 0.591, 10.2], [8.237, 4.099, 6.015], [4.528, 6.225, 8.389], [10.219, 9.354, 11.493], [8.641, 9.618, 7.875], [7.549, 8.554, 5.024], [4.935, 1.326, 11.066], [4.531, 2.745, 11.697], [0.167, 6.698, 8.409], [8.772, 8.165, 7.173], [3.753, 8.69, 8.85], [2.98, 10.054, 9.227], [9.89, 0.076, 7.597], [8.483, 3.896, 9.789], [4.494, 8.337, 12.026], [0.75, 8.021, 7.613], [0.891, 3.784, 11.654], [0.883, 8.408, 10.797], [2.434, 0.303, 7.909], [7.518, 8.061, 10.286], [7.992, 6.49, 10.418], [3.915, 4.231, 11.285], [3.337, 4.32, 9.763], [5.025, 7.752, 8.434], [9.002, 6.321, 5.205], [6.171, 1.639, 10.042], [10.246, 2.674, 7.747], [7.468, 4.923, 10.631], [6.013, 2.256, 8.58], [5.487, 0.274, 12.163], [3.163, 4.462, 6.986], [9.792, 2.941, 9.377], [3.962, 5.756, 11.931], [7.15, 8.696, 11.737], [3.552, 1.296, 5.665], [1.809, 5.321, 6.684], [1.947, 7.637, 11.76], [9.44, 5.14, 6.233], [1.423, 5.681, 8.237], [2.34, 0.419, 6.299], [3.396, 7.192, 12.366], [8.935, 7.883, 5.565], [7.305, 10.165, 7.151], [1.653, 9.554, 9.986], [7.981, 4.592, 12.254], [4.047, 4.688, 8.378], [1.264, 8.144, 6.064], [5.156, 1.198, 7.683], [0.493, 4.634, 5.963], [6.123, 8.008, 9.525], [5.788, 9.212, 12.461], [10.442, 2.674, 12.334], [9.471, 5.82, 7.711], [0.996, 1.225, 5.894], [10.416, 8.448, 5.16], [8.915, 6.791, 13.753], [2.024, 6.709, 5.817], [6.22, 2.295, 5.555], [6.49, 9.203, 6.102], [7.465, 2.416, 7.871], [5.609, 8.139, 6.958], [0.102, 7.252, 9.933], [2.268, 9.375, 5.777], [0.534, 3.744, 10.068], [5.518, 10.246, 5.368], [4.294, 5.184, 29.996], [5.065, 3.653, 17.472], [6.779, 10.433, 28.228], [8.254, 3.434, 29.615], [9.358, 7.034, 25.859], [5.508, 8.714, 26.374], [6.968, 9.222, 16.763], [1.529, 3.43, 28.229], [4.296, 8.682, 29.992], [6.776, 3.435, 28.232], [9.501, 3.442, 28.028], [4.297, 1.683, 29.993], [10.419, 10.188, 24.192], [5.664, 5.184, 28.523], [4.254, 10.436, 28.036], [2.586, 0.363, 24.716], [5.5, 4.647, 22.8], [1.529, 6.93, 28.232], [1.854, 1.678, 30.043], [9.549, 1.686, 29.981], [5.289, 1.492, 26.337], [0.415, 5.181, 28.514], [0.232, 8.815, 26.38], [7.108, 8.685, 30.044], [1.853, 5.178, 30.044], [5.585, 5.387, 26.358], [4.573, 7.077, 21.653], [5.412, 10.282, 24.378], [6.768, 5.403, 24.78], [0.418, 8.68, 28.512], [4.25, 6.936, 28.037], [9.549, 2.297, 23.982], [8.008, 6.989, 24.299], [6.641, 2.179, 22.56], [1.282, 5.319, 24.489], [4.404, 10.077, 16.207], [6.741, 8.679, 24.589], [0.419, 1.68, 28.511], [7.109, 1.683, 30.042], [1.526, 3.383, 23.856], [7.973, 1.582, 26.212], [9.347, 10.565, 25.937], [2.543, 1.815, 23.342], [1.854, 8.682, 30.043], [2.982, 8.566, 25.861], [6.778, 6.933, 28.233], [1.531, 10.431, 28.226], [9.353, 0.609, 22.678], [0.949, 3.873, 21.174], [2.471, 8.587, 22.879], [9.547, 5.186, 29.988], [6.502, 1.593, 24.759], [9.549, 8.682, 29.984], [8.255, 6.932, 29.616], [4.249, 3.439, 28.038], [9.502, 6.934, 28.027], [7.107, 5.183, 30.046], [2.999, 3.429, 29.622], [8.255, 10.432, 29.613], [5.666, 1.683, 28.521], [9.505, 10.434, 28.027], [3.001, 10.43, 29.619], [2.957, 5.677, 25.274], [4.172, 10.32, 25.946], [5.929, 9.067, 19.687], [4.254, 6.916, 25.976], [3.001, 6.93, 29.622], [5.667, 8.684, 28.521], [1.41, 8.952, 24.68], [0.238, 5.044, 26.164], [0.026, 1.715, 26.403], [9.127, 3.264, 25.904], [7.923, 10.578, 24.092], [2.916, 7.241, 21.794], [6.55, 8.673, 22.427], [3.168, 4.689, 15.503], [0.837, 1.443, 22.316], [7.769, 10.763, 21.121], [9.748, 5.358, 18.554], [4.578, 2.342, 23.841], [5.533, 3.228, 20.341], [3.269, 2.215, 18.948], [0.416, 7.166, 24.438], [6.891, 5.872, 18.289], [8.2, 7.885, 20.157], [2.261, 5.805, 22.525], [4.225, 6.936, 16.677], [2.414, 3.841, 12.014], [5.99, 10.013, 15.654], [9.28, 4.297, 14.727], [5.216, 3.085, 22.177], [6.554, 1.072, 15.386], [7.266, 3.476, 24.693], [4.975, 10.833, 21.493], [9.229, 5.213, 13.341], [9.161, 2.526, 21.485], [0.748, 5.053, 17.465], [9.849, 8.136, 20.445], [2.142, 5.32, 18.357], [6.024, 9.046, 14.065], [9.086, 0.627, 13.066], [4.087, 6.077, 15.246], [9.754, 1.456, 10.184], [8.205, 8.78, 26.024], [8.302, 5.262, 26.095], [0.677, 6.101, 16.145], [2.359, 7.533, 20.245], [10.07, 9.521, 21.567], [7.733, 3.309, 18.614], [0.712, 3.464, 16.942], [10.263, 0.735, 11.9], [7.844, 5.046, 20.73], [8.018, 4.91, 19.062], [3.227, 7.15, 14.005], [0.24, 5.202, 12.366], [10.602, 8.4, 18.963], [5.455, 7.064, 24.375], [6.296, 9.808, 21.132], [-0.067, 3.302, 22.374], [5.694, 1.1, 18.341], [4.898, 2.534, 18.709], [10.447, 6.736, 21.181], [9.954, 4.758, 23.221], [3.485, 2.76, 21.755], [1.317, 0.601, 12.502], [5.619, 5.663, 14.682]]}, "run_times": ["melt and quench of 2 cells with the learned potential PET-MAD, 64 runs (198 atoms): 2,517 to 8,341 s each on 4 vCPUs (AMD EPYC, Intel Xeon).", "r²SCAN relaxation, 91 runs (198 atoms): 390 to 1,770 s each on 16 vCPUs (AMD EPYC, Intel Xeon).", "HSE06 single point (198 atoms): 1,706 s on 16 vCPUs (AMD EPYC).", "r²SCAN relaxation, 2 runs (198 atoms): 1,779 to 1,845 s each on 16 vCPUs (AMD EPYC, Intel Xeon)."]}